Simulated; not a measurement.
{"reaction": "[VOCl₂(H₂O)₃]⁺ + H⁺ + e⁻ ⇌ [VCl₂(OH)(H₂O)₃]⁺", "what": "Reduction of V(V) with 2 × chloride, at a net charge of +1, to V(IV), with a proton for each electron", "ligand": {"name": "chloride", "as_a_neutral_molecule": "HCl", "SMILES_without_its_movable_protons,_and_with_its_donors_numbered": "[Cl-:1]"}, "about": "An equilibrium in water at 25 °C and infinite dilution, of the sort that decides what wet etches, cleans and polishes dissolve and keep in solution. A complex here has one central atom, and is given in its lowest form found, with whatever number of bound waters that has. Ions and ligands are crossed to fill series, so many of these species would really precipitate, polymerise or react further, or form too slowly to be seen, and none of that is considered.", "series": ["Reduction of M(V) with 2 × chloride, at a net charge of +1, to M(IV), with a proton for each electron", "Reduction of V(V) with 2 × L, at a net charge of +1, to V(IV), with a proton for each electron", "Reduction of V(V) with n × chloride, at a net charge of +1, to V(IV), with a proton for each electron", "Reduction of V(V) with 2 × chloride, at a net charge of q, to V(IV), with a proton for each electron"], "method": {"solvent": "There are two models of the water, both inside a continuum. The fuller one gives each solute 12 explicit outer waters, beyond any that are bound to its centre. The other has no outer waters. The continuum has no hydrogen bonds, and hydrates small or highly charged ions too weakly, so without outer waters a reaction that neutralises charge is often too favourable by many powers of ten.", "structures": "The learned potential OrbMol-v2, with a cheap continuum and corrections from DFT, searched the number of bound waters, the donors, the protons' places, the shape and the conformation. The lowest forms were then relaxed in B3LYP-D4 by PySCF, in C-PCM water with SMD's radii, with def2-SVP on H to F, def2-TZVP on heavier atoms (less the main groups' f functions), and diffuse functions on N, chalcogens and halogens. They were ranked by their free energy in ωB97M-V, the main method, less 8 kJ/mol for each bound water, which is our estimate of its gain from outer waters. The lowest was given outer waters, as were any close second and any likely form with one or two more bound waters, which may last only among outer ones. The lowest of those was then taken, by that method and the potential's vibrations, or by DFT's own where those were in doubt. It's used in every method. The model with no outer waters uses the form from which that cluster was begun, which needn't be its own lowest. Except under its clusters, a species is described below as it is with no outer waters.", "outer_waters": "The learned potential searched about 250 arrangements of the outer waters on that form, and B3LYP-D4 relaxed the whole of the likeliest cluster in which the solute keeps its protons and ligands. Its vibrations are from one-sided differences of DFT's forces, less the potential's estimate of their anharmonic error. A solute X has the chemical potential of X(H₂O)₁₂, less that of (H₂O)₁₂ at a twelfth of the liquid's concentration. One minimum so stands for the liquid's many arrangements. Bound waters may come off as it relaxes, which leaves more than 12 outer ones, and those further ones are subtracted at water's own chemical potential. The solute's conformation isn't searched again among the waters, so it may keep an inner hydrogen bond that they would really open. A free ligand, or an ion with only water's ligands, usually has the mean of two or three independent searches. Any CCSD(T) value with outer waters is ωB97M-V's, plus what CCSD(T) changes in the reaction without them, in which each proton is for this counted as H₃O⁺ less H₂O. There is none if a species has another form among the waters.", "free_energies": "All methods share the terms for nuclear motion: a rigid rotor with B3LYP-D4's unscaled harmonic vibrations, from differences of its forces, with Grimme's free-rotor entropy for modes under about 100 cm⁻¹. Small imaginary wavenumbers, which waters' nearly free turns often give, count as real. The terms include the spin's multiplicity and the symmetry number, which for a complex and its clusters is that of its donors on the nearest ideal polyhedron, halved if it's chiral and its ligand isn't. A linear complex has the whole molecule's, if that is larger. Other forms, conformers and orbital degeneracy aren't counted. Solutes are at 1 mol/L, and water is the pure liquid.", "stand_ins": "So it searched again, with a closed-shell element standing in for the centre, for the outer waters of [VOCl₂(H₂O)₃]⁺. DFT relaxed both results with the real element, and the second was taken if it was clearly lower or a new form.", "energies": "Final energies are single points by PySCF, in the def2-TZVPD basis with density fitting, in SMD's continuum of water at 25 °C, with SMD18's radii for Br and I and at least 2 Å for each metal. Elements past Kr have def2's scalar-relativistic core potentials, and there is no other relativity, no spin–orbit coupling and no counterpoise correction. The second continuum is C-PCM, with 1.2 times the van der Waals radii (1.32 Å for H, and at least 2.4 Å for metals) and no surface tensions. The values in a vacuum are on the same structures. There most ions with two or more negative charges don't bind their last electrons, which only the basis holds in. Open shells are unrestricted. Several fillings of the centre's open shell were tried where its levels lie close.", "water": "With outer waters, a water molecule's chemical potential is the step from (H₂O)₁₂ to (H₂O)₁₃, by the means of about 16 searches of each. Without them, it's that of one molecule in the continuum, at 55.34 mol/L.", "electrons": "The electron is at the standard hydrogen electrode, with H₂ gas at 1 bar calculated in the same method.", "properties": "Charges, spins and Wiberg's bond orders are of ωB97M-V's orbitals in SMD, in intrinsic atomic orbitals that are built on the free atoms' Hartree–Fock orbitals. The frontier levels are that calculation's too, where the lowest empty one is often a diffuse state, and the dipole is about the centre of mass.", "tests": "Of 464 species that were searched again with twice the starts, 13 came out over 14 kJ/mol lower with outer waters, which is 2.5 powers of ten in a constant, and 13 as much higher. The largest fall was 25 kJ/mol. Of 925 searches of outer waters on ions that had several, 1 ended over 25 kJ/mol above their middle one, or the lower of two. Such a stray is left out, but wouldn't be noticed in a complex with a ligand, which nearly always has only one. In 189 reactions with no outer waters, ωB97M-V/def2-QZVPPD was 2.9 kJ/mol from the main method on average (4.2% of their free energies' mean size). In 189 reactions with no outer waters, ωB97M-V by Psi4 was 0.9 kJ/mol from the main method on average (1.3% of their free energies' mean size).", "runs": "The runs below include those on rival forms, whose warnings needn't apply to the forms that are used."}, "results": [{"model": "with 12 outer waters", "equation": "[VOCl₂(H₂O)₃]⁺ + H⁺ + e⁻ ⇌ [VCl₂(OH)(H₂O)₃]⁺", "known_error": "Against 76 potentials that were measured, or follow from measured constants, ωB97M-V's values with 12 outer waters were 0.20 V off on average (34% of their mean size), with a mean error of +0.12. The other methods' average misses were: PBE0-D3(BJ) 0.19, r²SCAN-D4 0.31, CCSD(T) 0.08 (on 12). Between like-charged cases that differ only in the ion or the ligand, the 104 changes were off by 35% of their measured mean size, and 96% of the 83 of 0.2 V or more had the right sign. Within one oxidation state, the 46 changes were off by 14% of their measured mean size, and 100% of the 35 of 0.2 V or more had the right sign. The check of ωB97M-V, whose marks were 0.3 V, 50% and 85%, was passed. For the 6 with this case's charges, the mean error was +0.16, with a standard deviation of 0.28. For the 6 with this ligand, the mean error was +0.02, with a standard deviation of 0.19. Too few have this ion to give an error for those.", "scatter": "Independent searches of one solute's outer waters scatter by about 6 kJ/mol, which here is a standard deviation of about 0.08 in the value.", "standard potential against the hydrogen electrode, in V": {"ωB97M-V": 1.27, "PBE0-D3(BJ)": 1.2, "r²SCAN-D4": 0.64}, "agreement": "The 3 methods agree in sign, and span 0.63, or 50% of ωB97M-V's value. They share the structures and the model of the water, whose errors aren't in that spread."}, {"model": "with no outer waters", "equation": "[VOCl₂(H₂O)₃]⁺ + H⁺ + e⁻ ⇌ [VCl₂(OH)(H₂O)₃]⁺", "known_error": "Against 76 potentials that were measured, or follow from measured constants, ωB97M-V's values with no outer waters were 0.47 V off on average (83% of their mean size), with a mean error of +0.43. The other methods' average misses were: PBE0-D3(BJ) 0.36, r²SCAN-D4 0.27, LC-ωPBE-D3(BJ) 0.44, CCSD(T) 0.29 (on 12). Between like-charged cases that differ only in the ion or the ligand, the 104 changes were off by 29% of their measured mean size, and 99% of the 83 of 0.2 V or more had the right sign. Within one oxidation state, the 46 changes were off by 18% of their measured mean size, and 100% of the 35 of 0.2 V or more had the right sign. The check of ωB97M-V, whose marks were 0.3 V, 50% and 85%, was missed. For the 6 with this case's charges, the mean error was +0.26, with a standard deviation of 0.21. For the 6 with this ligand, the mean error was +0.51, with a standard deviation of 0.38. Too few have this ion to give an error for those.", "standard potential against the hydrogen electrode, in V": {"ωB97M-V": 1.18, "PBE0-D3(BJ)": 1.06, "r²SCAN-D4": 0.53, "LC-ωPBE-D3(BJ)": 1.19}, "agreement": "The 4 methods agree in sign, and span 0.66, or 56% of ωB97M-V's value. They share the structures and the model of the water, whose errors aren't in that spread.", "in_another_continuum": {"ωB97M-V in C-PCM": 1.29}}], "change_per_unit_of_pH_V": -0.059, "free_energy's_parts_kJ_per_mol, with H₂ as the reductant": {"ωB97M-V energy in a vacuum": -168.4, "ωB97M-V SMD solvation": 37.0, "B3LYP-D4 nuclear motion, with spin and symmetry": 17.5, "total with no outer waters": -113.8, "ωB97M-V change to the model with outer waters": -8.6, "total with 12 outer waters": -122.5}, "species": [{"species": "[VOCl₂(H₂O)₃]⁺", "spin": "singlet", "coordination_number": 6, "shape": "distorted octahedral", "opposite_each_other": ["Cl and H₂O", "Cl and H₂O", "H₂O and O"], "bonds_to_the_centre": [{"donor": "Cl", "B3LYP-D4_lengths_Å": [2.209, 2.209], "ωB97M-V_bond_orders": [0.92, 0.93]}, {"donor": "O", "B3LYP-D4_lengths_Å": [1.554], "ωB97M-V_bond_orders": [2.25]}, {"donor": "H₂O", "B3LYP-D4_lengths_Å": [2.076, 2.084, 2.266], "ωB97M-V_bond_orders": [0.34, 0.34, 0.17]}], "ωB97M-V_charges_e": {"V": 1.31, "Cl, on average": -0.32, "H₂O, on average": 0.2, "O": -0.27}, "most_positive_proton": {"on": "O", "ωB97M-V_charge_e": 0.457, "B3LYP-D4_bond_length_Å": 0.974}, "ωB97M-V_levels_eV": {"highest filled": -11.089, "lowest empty": -2.64}, "ωB97M-V_dipole_D": 14.87, "ωB97M-V_SMD_solvation_energy_kJ_per_mol": -366.7, "B3LYP-D4_zero_point_energy_kJ_per_mol": 217.0, "symmetry_number": 1, "searched": {"relaxations by the learned potential": 264, "constitutions ranked by DFT": 18, "forms that DFT began to relax": 6}, "other_forms": [{"form": "[VOCl₂(H₂O)₂]⁺", "spin": "singlet", "shape": "square pyramidal", "donors": {"Cl": 2, "H₂O": 2, "O": 1}, "free_energy_above_it_with_no_outer_waters_kJ_per_mol": {"ωB97M-V": 17.2, "PBE0-D3(BJ)": 13.4, "r²SCAN-D4": 20.1, "LC-ωPBE-D3(BJ)": 13.7}}], "B3LYP-D4_harmonic_wavenumbers_cm⁻¹": "93 121 138 151 161 191 192 227 246 257 270 282 312 320 380 392 400 426 526 591 634 737 814 1092 1566 1606 1635 3695 3706 3743 3776 3779 3816", "B3LYP-D4_atoms_Å": "V 0.000 0.000 0.000; Cl -0.535 -0.494 2.086; Cl 1.810 -1.257 -0.154; O -1.118 -1.849 -0.683; O 0.608 1.419 0.182; O -1.944 0.704 -0.265; O 0.009 0.153 -2.070; H -0.749 -2.719 -0.461; H -2.071 -1.916 -0.503; H -2.034 1.672 -0.198; H -2.423 0.438 -1.070; H -0.235 1.022 -2.436; H -0.537 -0.515 -2.524", "its_clusters_with_outer_waters": [{"hydrogen_bonds_given_to_the_outer_waters": 6, "hydrogen_bonds_taken_from_them": 1, "ωB97M-V_charge_on_them_e": 0.57, "B3LYP-D4_bonds_to_the_centre_Å": {"Cl": [2.25, 2.289], "O": [1.565], "H₂O": [1.96, 2.029, 2.178]}, "ωB97M-V_chemical_potential_less_that_with_no_outer_waters_kJ_per_mol": -50.2}], "the_first_cluster's_B3LYP-D4_atoms_Å": "V 0.000 0.000 0.000; Cl 0.256 1.327 1.848; Cl 1.821 -1.265 0.383; O -0.972 -1.460 1.290; O 0.624 0.956 -1.071; O -1.861 0.806 -0.042; O -0.759 -1.211 -1.342; H -0.471 -2.147 1.793; H -1.785 -1.248 1.817; H -2.370 1.108 0.759; H -2.550 0.420 -0.675; H -1.024 -0.793 -2.230; H -1.520 -1.827 -1.070; O -3.626 1.521 1.807; H -3.642 2.381 2.252; H -4.430 1.480 1.234; O -3.197 -1.003 2.744; H -3.419 -0.059 2.580; H -2.902 -1.095 3.680; O 0.228 -3.320 2.862; H 0.830 -4.006 2.537; H -0.570 -3.780 3.233; O -2.873 -2.668 -0.919; H -3.148 -2.997 -0.029; H -2.950 -3.426 -1.548; O -1.705 -0.045 -3.448; H -1.826 -0.606 -4.230; H -2.594 0.035 -3.041; O -2.074 -1.630 5.144; H -2.301 -1.335 6.038; H -1.142 -1.335 4.977; O -3.690 -3.402 1.619; H -4.615 -3.691 1.640; H -3.685 -2.491 2.006; O 0.470 -1.005 4.353; H 0.378 -0.320 3.669; H 0.550 -1.843 3.842; O -2.131 -4.163 3.888; H -2.715 -4.010 3.113; H -2.216 -3.344 4.423; O -3.752 -0.160 -1.563; H -4.540 0.182 -1.086; H -3.658 -1.116 -1.336; O -5.688 1.056 0.039; H -6.397 0.505 0.407; H -6.144 1.810 -0.370; O -3.021 -4.682 -2.767; H -2.353 -5.372 -2.628; H -3.866 -5.160 -2.776"}, {"species": "[VCl₂(OH)(H₂O)₃]⁺", "spin": "doublet", "spins_tried": ["doublet"], "ωB97M-V_⟨S²⟩": 0.763, "coordination_number": 6, "shape": "octahedral", "opposite_each_other": ["Cl and Cl", "H₂O and H₂O", "H₂O and OH"], "bonds_to_the_centre": [{"donor": "Cl", "B3LYP-D4_lengths_Å": [2.297, 2.305], "ωB97M-V_bond_orders": [0.69, 0.67]}, {"donor": "OH", "B3LYP-D4_lengths_Å": [1.694], "ωB97M-V_bond_orders": [1.38]}, {"donor": "H₂O", "B3LYP-D4_lengths_Å": [2.006, 2.05, 2.133], "ωB97M-V_bond_orders": [0.42, 0.38, 0.3]}], "ωB97M-V_charges_e": {"V": 1.4, "Cl, on average": -0.49, "H₂O, on average": 0.22, "OH": -0.07}, "ωB97M-V_spin_on_the_centre": 1.06, "most_positive_proton": {"on": "O", "ωB97M-V_charge_e": 0.464, "B3LYP-D4_bond_length_Å": 0.976}, "ωB97M-V_levels_eV": {"highest filled": -10.555, "lowest empty": -1.97}, "ωB97M-V_dipole_D": 4.68, "ωB97M-V_SMD_solvation_energy_kJ_per_mol": -329.7, "B3LYP-D4_zero_point_energy_kJ_per_mol": 236.2, "symmetry_number": 2, "searched": {"relaxations by the learned potential": 132, "constitutions ranked by DFT": 10, "forms that DFT began to relax": 6}, "other_forms": [{"form": "[VCl₂(OH)(H₂O)₂]⁺", "spin": "doublet", "shape": "trigonal bipyramidal", "donors": {"Cl": 2, "H₂O": 2, "OH": 1}, "free_energy_above_it_with_no_outer_waters_kJ_per_mol": {"ωB97M-V": 23.4, "PBE0-D3(BJ)": 17.6, "r²SCAN-D4": 21.3, "LC-ωPBE-D3(BJ)": 22.3}}], "B3LYP-D4_harmonic_wavenumbers_cm⁻¹": "55 92 122 142 162 174 182 203 212 230 235 248 254 283 310 318 347 372 396 414 450 484 650 680 725 821 1566 1568 1584 3703 3709 3712 3719 3783 3785 3793", "B3LYP-D4_atoms_Å": "V 0.000 0.000 0.000; Cl 1.794 1.426 0.245; Cl -1.982 -1.109 0.339; O -0.395 0.689 1.979; O 1.031 -1.476 0.979; O 0.452 -0.652 -1.497; O -1.078 1.553 -0.671; H -0.923 0.126 2.571; H 0.345 1.038 2.506; H 1.670 -1.216 1.667; H 0.522 -2.225 1.341; H 1.170 -1.136 -1.948; H -2.050 1.565 -0.609; H -0.758 2.469 -0.593", "its_clusters_with_outer_waters": [{"hydrogen_bonds_given_to_the_outer_waters": 6, "hydrogen_bonds_taken_from_them": 3, "ωB97M-V_charge_on_them_e": 0.61, "B3LYP-D4_bonds_to_the_centre_Å": {"Cl": [2.359, 2.367], "OH": [1.663], "H₂O": [1.983, 1.986, 2.216]}, "ωB97M-V_chemical_potential_less_that_with_no_outer_waters_kJ_per_mol": -58.8}], "the_first_cluster's_B3LYP-D4_atoms_Å": "V 0.000 0.000 0.000; Cl 1.651 1.682 -0.217; Cl -1.776 -1.343 0.777; O -0.566 1.246 1.742; O 1.202 -0.903 1.298; O 0.381 -0.888 -1.354; O -1.290 1.147 -0.975; H -0.906 0.776 2.561; H 0.167 1.807 2.044; H 1.766 -0.336 1.913; H 0.861 -1.653 1.880; H -0.004 -0.933 -2.384; H -2.187 0.816 -1.302; H -1.391 2.141 -0.859; O 0.591 4.788 -0.250; H 0.692 5.223 0.611; H 1.014 3.914 -0.139; O 0.516 -2.739 3.046; H -0.423 -2.979 3.001; H 0.595 -2.149 3.833; O 0.785 -0.727 4.922; H 0.870 -0.802 5.884; H -0.098 -0.317 4.748; O -2.916 2.829 1.708; H -2.064 2.343 1.707; H -3.556 2.144 1.406; O -3.681 0.601 -1.865; H -4.156 0.605 -1.006; H -3.815 1.507 -2.235; O -1.873 3.700 -0.717; H -2.326 3.605 0.152; H -1.046 4.213 -0.543; O -1.576 0.217 3.973; H -2.170 0.965 4.251; H -2.163 -0.536 3.798; O 2.542 0.384 3.139; H 1.973 0.086 3.890; H 2.460 1.350 3.119; O -0.521 -0.990 -3.620; H -1.435 -0.657 -3.591; H -0.042 -0.383 -4.211; O -3.187 2.339 4.431; H -3.144 2.664 3.499; H -2.808 3.051 4.969; O -4.387 0.624 0.844; H -3.698 -0.048 1.017; H -5.181 0.304 1.299; O -3.661 3.207 -2.772; H -3.037 3.525 -2.079; H -4.456 3.752 -2.668"}], "run_times": ["a search by a learned potential (OrbMol-v2, with a cheap continuum), with single points by B3LYP-D4 in C-PCM water in PySCF, 2 runs (3 to 16 atoms): 18 to 164 s each on 8 vCPUs (AMD EPYC).", "relaxation of the likeliest forms by B3LYP-D4 in C-PCM water, in PySCF, 2 runs (13 to 17 atoms): 468 to 576 s each on 8 vCPUs (AMD EPYC).", "a search by a learned potential (OrbMol-v2, with a cheap continuum), with single points and forces by B3LYP-D4 in C-PCM water in PySCF, 2 runs (17 to 19 atoms): 243 to 342 s each on 8 vCPUs (AMD EPYC, Intel Xeon).", "relaxation of the likeliest forms by B3LYP-D4 in C-PCM water, in PySCF (3 atoms): 17 s on 4 vCPUs (AMD EPYC).", "vibrations by B3LYP-D4 in C-PCM water, in PySCF, 3 runs (2 to 10 atoms): 5 to 263 s each on 4 vCPUs (AMD EPYC, Intel Xeon).", "def2-TZVPD single points in PySCF, in four functionals in SMD water, and in ωB97M-V also in C-PCM and a vacuum, 8 runs (2 to 14 atoms): 5 to 430 s each on 4 vCPUs (AMD EPYC).", "vibrations by B3LYP-D4 in C-PCM water, in PySCF, 3 runs (11 to 14 atoms): 128 to 290 s each on 16 vCPUs (AMD EPYC).", "a search for forms with more bound waters by a learned potential (OrbMol-v2, with a cheap continuum), with single points by B3LYP-D4 in C-PCM water in PySCF (16 atoms): 43 s on 8 vCPUs (AMD EPYC).", "a search of outer waters by a learned potential (OrbMol-v2, with a cheap continuum), 2 runs (49 to 50 atoms): 957 to 1,126 s each on 32 vCPUs (AMD EPYC).", "relaxation with outer waters by B3LYP-D4 in C-PCM water, in PySCF, 3 runs (49 to 50 atoms): 1,143 to 1,628 s each on 16 vCPUs (AMD EPYC, Intel Xeon).", "a search of outer waters by a learned potential (OrbMol-v2, with a cheap continuum), with a closed-shell stand-in for the centre (49 atoms): 1,103 s on 32 vCPUs (AMD EPYC).", "vibrations with outer waters by B3LYP-D4 in C-PCM water, in PySCF, 5 runs (49 to 50 atoms): 1,602 to 2,583 s each on 32 vCPUs (AMD EPYC, Intel Xeon).", "def2-TZVPD single points in PySCF, in three functionals in SMD water, 2 runs (49 to 50 atoms): 1,307 to 1,804 s each on 16 vCPUs (AMD EPYC, Intel Xeon).", "relaxation by B3LYP-D4 in C-PCM water, in PySCF (2 atoms): 17 s on 4 vCPUs (AMD EPYC)."]}